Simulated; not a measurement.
{"formula": "NaBeCrTe3", "space_group": "Cmcm", "property": "magnetic ground state among collinear orders", "method": {"name": "r²SCAN+rVV10", "program": "dft", "known_error": "On metals of V to Ni other than oxides and halides in our tests, it told rightly whether a magnet has a net moment or is an antiferromagnet in 82 of 96, made strong magnets' net moments 14% too large on average, and gave moments to 13 of 22 that have no magnetic order. Its competing phases and elements may have used any of our builds. Put on one zero, their energies agreed within 0.13 meV per atom in nine of ten, but about one magnetic run in fifty ended in another state."}, "notes": ["The moments are spins alone, and a site's is that within a sphere whose radius is about 0.4 of its atom's shortest bond.", "A label such as Te1 counts that element's sites, in the structure's order.", "The values with spin–orbit coupling rest on a further run, with no atom moved and the spins started along c. All the others leave it out.", "The polarisation is averaged over about 0.1 eV.", "Moments that are too large can reverse the polarisation's sign, as they do in iron.", "In our tests, without rVV10, r²SCAN made most magnetic metals' net moments too large, a few by over half. A weak moment can be several times too large, and even a large one may not be real."], "caution": "Some of these results are doubtful; see the notes after them.", "values": {"magnetic_order": "ferromagnetic", "kind_of_order_is_decided_in_this_method": false, "net_moment_μB_per_formula_unit": 3.01, "magnetisation_T": 0.23, "site_moments_μB": {"Cr": 3.24, "Te1": -0.07, "Te2": -0.07}, "spin_polarisation_at_fermi_level_percent": 78, "with_spin_orbit": {"sizes_of_spin_moments_μB": {"Cr": 3.27}, "net_spin_moment_μB_per_formula_unit": 3.06}, "without_it_on_the_same_k_points": {"sizes_of_spin_moments_μB": {"Cr": 3.25}, "net_spin_moment_μB_per_formula_unit": 3.01}, "list_of_orders": [{"order": "parallel spins", "energy_meV_per_magnetic_atom": 0}, {"order": "spins opposed in none of the Cr–Cr pairs at 3.97 Å, none at 5.31 Å and all at 7.38 Å", "energy_meV_per_magnetic_atom": 3.8}, {"order": "spins opposed in none of the Cr–Cr pairs at 3.97 Å, all at 5.31 Å and none at 7.38 Å", "energy_meV_per_magnetic_atom": 11.6}, {"order": "spins opposed in none of the Cr–Cr pairs at 3.97 Å, all at 5.31 Å and all at 7.38 Å", "energy_meV_per_magnetic_atom": 13.3}, {"order": "spins opposed in all of the Cr–Cr pairs at 3.97 Å, none at 5.31 Å and half at 7.38 Å", "energy_meV_per_magnetic_atom": 31}]}, "structure": {"cell": {"a": 3.97, "b": 14.223, "c": 10.617}, "sites": [["Na", "4c", 0, 0.2452, 0.25], ["Be", "4c", 0, 0.534, 0.25], ["Cr", "4a", 0, 0, 0], ["Te", "4c", 0, 0.9283, 0.25], ["Te", "8f", 0, 0.3727, 0.5579]], "relaxed_in": "r²SCAN+rVV10", "starting_structure": "a calculated one from the Open Quantum Materials Database"}, "ground_state": {"method": "r²SCAN+rVV10", "program": "dft", "energy_above_hull_meV_per_atom": 84}, "notes_on_the_results": {"notes": ["By their coarse meshes of k-points, the list's energies can be several meV off.", "The magnetic order is undecided, since the lowest states are too close to rank with confidence. One of them has opposed spins and no net moment, and the values are for another.", "This is the lowest state found from nine collinear starts. The list's distances and energies, per Cr, are from rougher runs with fewer k-points, on the structure relaxed from parallel spins. With the full k-points, and relaxed only where that promised a gain, the best other state lies 3.6 meV per Cr higher. The list leaves out further states, from +17.3 up.", "The minority spin has a gap of 1.58 eV, with the Fermi level within 0.05 eV of its lower edge."]}}